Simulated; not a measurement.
{"formula": "Co2MnSi", "space_group": "Fm-3m", "property": "dilute substitutional solute", "of": {"solute": "Sb"}, "method": {"name": "r²SCAN supercell, relaxed in a fixed cell and corrected for its strain", "program": "dft", "known_error": "In pure non-magnetic metals, plain r²SCAN missed 22 measured heats of solution by 0.13 eV on average and up to 0.5, 32 changes of volume by 0.6 Å³ and up to 3.8, with transition metals' the worst, and 18 bindings with a vacancy by 0.07 eV and up to 0.2, and all three heats at saturation were 0.3 to 0.7 eV too high; no compound was checked; no magnet was checked in this functional."}, "notes": ["One atom of Sb took the place of one of Si or Mn or Co in a ferromagnetic supercell of 64 atoms that repeats every 9.7 Å, and the atoms were relaxed in the fixed cell. Each of three unlike sites was calculated.", "No site between the atoms was calculated. Each relaxation kept its starting symmetry, so a lower form with less would have been missed. Zero-point motion and the entropy of vibrations are left out.", "The remaining notes are on the crystal's structure and ground state.", "r²SCAN can give a metal moments that are too large, or that the real one lacks, and can choose the wrong order."], "caution": "Some of these results are doubtful; see the notes after them.", "structure": {"cell": {"a": 5.584}, "sites": [["Co", "8c", 0.25, 0.25, 0.25], ["Mn", "4a", 0, 0, 0], ["Si", "4b", 0.5, 0.5, 0.5]], "relaxed_in": "r²SCAN", "starting_structure": "a calculated one from the Materials Project"}, "values": {"replaces": "Si", "heat_of_solution_from_its_element_eV": 0.35, "chemical_potential_of_the_replaced_atom_for_that_heat_from_its_element_eV": -1.51, "heat_of_solution_at_saturation_eV": 0.56, "change_of_volume_Å3_per_solute_atom": 9.7}, "ground_state": {"method": "r²SCAN", "program": "dft", "energy_above_hull_meV_per_atom": 0, "magnetic_order": "ferromagnetic"}, "notes_on_the_results": {"notes": ["Its heat of solution on Si is 0.35 eV, counted from rhombohedral Sb (space group R-3m). That is for the growth of the host that favours the solute most, with a chemical potential, counted from the element at 0 K, of −1.51 eV for Si, in equilibrium with solid MnCo₂ from our own calculations. It would be 1.87 eV on Mn and 3.70 eV on Co, in the growth that favours each. So those differences aren't site preferences. In a growth in which the host is poorest in Si, the Sb prefers the site of Si to that of Mn by 2.08 eV. In a growth in which the host is poorest in Mn, the Sb prefers the site of Si to that of Mn by 0.97 eV. In a growth in which the host is poorest in Co, the Sb prefers the site of Si to that of Mn by 0.97 eV. At saturation the heat on Si is 0.56 eV, with chemical potentials, counted from the elements at 0 K, of −0.19 eV for Sb and −1.49 eV for Si, in equilibrium with solid Co₂MnSb from the Materials Project. The higher that is, the less dissolves.", "Relaxing moves the nearest atoms: 8 Co by 0.07 Å outwards on average; 6 Mn by 0.04 Å outwards on average. By the cell's stress and the host's bulk modulus, each atom of Sb would swell the crystal by 9.7 Å³, or 90% of a mean atom's volume. For the fixed cell's strain, 0.07 eV has been taken off its energy there. For so large a misfit, larger cells changed the heats by up to 0.2 eV in our tests. The Sb has next to no moment. It changes the crystal's net moment by +1.00 μB."]}, "run_times": {"this_property": ["Choice of a supercell: 2 s on 16 vCPUs (Intel Xeon).", "r²SCAN single point, 3 runs (4 atoms, 3,456 k-points, spin-polarised): 6 to 8 s each on 4 vCPUs (AMD EPYC), summing to 21 s.", "r²SCAN single point, 3 runs (64 atoms, 6×6×6 k-mesh, spin-polarised): 83 s to 2.3 min each on 16 vCPUs (AMD EPYC), summing to 5.1 min.", "r²SCAN relaxation in a fixed cell, 6 runs (64 atoms, 3×3×3 k-mesh, spin-polarised): from 34 s (4 steps) to 69 s (5 steps) on 16 vCPUs (AMD EPYC), summing to 4.8 min.", "Together these used 2.7 vCPU-hours.", "Its runs, timed or not, include those on the perfect crystal, but not any shared ones behind its elements' energies and its competing phases."]}}